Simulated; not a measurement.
{"formula": "NbMoS4", "space_group": "Cmm2", "property": "band gap", "method": {"name": "HSE06, without phonons or spin–orbit coupling", "program": "dft", "known_error": "We have no test on such magnets, and in our tests on 44 magnetic insulators of 3d metals HSE06 missed the measured gap by 0.7 eV on average."}, "notes": ["Whether the gap is direct is judged in the zone of the magnetic cell, which is twice as large as the crystal's primitive cell and folds its bands.", "An atomic sphere holds only a third to three quarters of a 4d or 5d ion's spin.", "The remaining notes are on the crystal's structure and ground state.", "r²SCAN+rVV10 can choose the wrong magnetic order, or give one to a crystal that really has none."], "caution": "Some of these results are doubtful; see the notes after them.", "structure": {"cell": {"a": 3.273, "b": 12.301, "c": 5.656}, "sites": [["Nb", "2a", 0, 0, 0], ["Mo", "2b", 0, 0.5, 0.4896], ["S", "4e", 0, 0.1238, 0.656], ["S", "4e", 0, 0.3729, 0.1648]], "relaxed_in": "r²SCAN+rVV10", "starting_structure": "a calculated one from the Open Quantum Materials Database"}, "values": {"band_gap_eV": 0.53, "gap_type": "indirect", "least_direct_gap_eV": 0.75, "sizes_of_the_largest_moments_within_atomic_spheres_μB": {"Mo": 0.37}}, "ground_state": {"method": "r²SCAN+rVV10", "program": "dft", "energy_above_hull_meV_per_atom": 19, "band_gap_eV": 0.06, "magnetic_order": "antiferromagnetic"}, "notes_on_the_results": {"notes": ["HSE06 can hold up moments and open a false gap in a compound of a 4d or 5d metal that is really a metal, as many ruthenates and molybdates are.", "The remaining notes are on the crystal's structure and ground state.", "Another structure of this formula, one from the Materials Project in space group Pm, lies 6 meV per atom below the crystal.", "Only some starts reach its moments, and DFT often gives such a metal moments that the real one lacks, so this one's may not be real."]}, "run_times": {"this_property": ["HSE06 single point with band energies, 4 runs (12 atoms, 30 k-points, spin-polarised): from 49 s (bands at 14 k-points) to 52 s (bands at 12 k-points) on 16 vCPUs (AMD EPYC), summing to 3.4 min.", "PBEsol+U single point, 2 runs (12 atoms, 18 k-points, spin-polarised): 9 to 12 s each on 4 vCPUs (AMD EPYC).", "PBEsol+U search for the lowest filling of the orbitals (12 atoms, 18 k-points, spin-polarised, light settings): 27 s on 4 vCPUs (AMD EPYC).", "Together these used 57 vCPU-minutes."]}}